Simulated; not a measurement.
{"material": "amorphous SiO₂/largely crystalline HfO₂ with an oxide layer of 50% P and 50% V, at 10.9×10¹⁴ cations/cm²", "family": "thinner and thicker dipole layers between amorphous silica and largely crystalline hafnia", "design": {"dopant": "P", "codopant": "V", "share": 50, "cations": 12}, "added_cations_1e14_per_cm2": {"P": 5.44, "V": 5.44}, "method": "Learned potentials made this structure. NEP89 quenched the two films, and PET-MAD relaxed them, and then, with every mass set to 25 u, melted the middle of the stack at 5000 K, held it at 3200 K for 4.5 ps, cooled it to 1400 K in 9 ps and then to 100 K, and relaxed it. r²SCAN at 500 eV (PAW, Γ point, dipole correction) then relaxed it for up to 12 steps, towards 0.12 eV/Å. Atoms tagged 0 stayed where the potentials put them, and those tagged 2 moved as one body. The undoped stacks' and crystalline oxides' values were calculated beforehand in the DFT code, with the same PAW files. A threshold shift is the vacuum step of a blank, which is the same stack with a layer of HfO₂, less this stack's. In trials with P alone, at eight cations a cell, no chain of bonds joined the silica to the hafnia in 3 of 16 cells. The shift of such a cell is that of two separate faces with the oxide between them, and not of a bonded gate stack. The blank's layer has as many cations as this one. What HSE06 adds to the blank is taken from a blank with eight. No cell was tested for whether bonds still join the silica to the hafnia.", "check_against_measurements": "At this dose the method failed its check. With La, Al and Y, mean shifts from the blank were 0.37 V off, where predicting no shift gives 0.29, though the three came out in the measured order. From the stack with no layer, which wasn't the check's zero, they were 0.20 V off. The measured values were interpolated or scaled from other doses, and the other elements and quantities are unchecked at this one. No measured shift was compared for P. No measured shift was compared for V.", "limits": "There is no silicon channel, gate metal or fixed charge, and the layer was put at the interface by hand. The potentials have no explicit long-range electrostatics. PET-MAD's energies favour large dipoles more than r²SCAN's do, so it probably exaggerates differences between layers. The slab's free faces can set its gap. The melt's height is fixed by an assumed volume for each oxide, which the added thickness mostly repeats.", "note": "This is one small glass. Its step scatters from glass to glass by 0.6 to 1.2 V, depending on the layer, so only the mean of many is a prediction. A state's shares are as the DFT code divides it among the atoms, and another division would give other shares.", "zero_of_the_shifts": "The blank only adds HfO₂ to HfO₂, which should shift nothing, yet its vacuum step lies 0.41 ± 0.05 V from that of the stack with no layer, for an unknown cause. So the zero of these shifts is unsure by about that much, and those from the blank were mostly more negative than the measured ones.", "r2SCAN": {"vacuum_step_hafnia_less_silica_eV": -0.306, "slab_gap_eV": 1.301, "highest_filled_state_shares": {"Si": 0.0, "O": 0.96, "Hf": 0.03, "P": 0.0, "V": 0.0}, "lowest_empty_state_shares": {"Si": 0.02, "O": 0.28, "Hf": 0.0, "P": 0.0, "V": 0.7}, "threshold_shift_V": -1.809, "largest_force_left_eV_per_angstrom": 0.117, "dopants": {"P": {"effective_coordination_number": 3.92, "oxygen_bond_angstrom": 1.533, "share_of_its_oxygens_on_Si": 0.22, "share_of_its_oxygens_on_Hf": 0.39}, "V": {"effective_coordination_number": 3.95, "oxygen_bond_angstrom": 1.737, "share_of_its_oxygens_on_Si": 0.26, "share_of_its_oxygens_on_Hf": 0.41}}, "Si_O_Si_bridges": 42, "oxygens_on_one_Si": 12, "O_O_bonds": 0}, "structure_from_the_learned_potentials": {"cell_angstrom": [10.5, 10.5, 32.0], "elements": "Si O Si O Si O Si Si O O O Si O Si O O O Si O O O O Si O Si O O O O Si O O O O O O Si Si Si Si Si O O O O O Si O O O O O O O O O Si O O O Si Si O O O Si O Si O O Si Si O O Hf Hf O O Hf O Hf O O O O Hf Hf O Hf O Hf O O Hf O O O O O Hf O Hf O O O O Hf O O O O Hf O O Hf O O Hf Hf O O Hf O Hf Hf O Hf O O O Hf O O O Hf O O O O O O Hf Hf O O P O V O O O O V O O O P O O O O O O O O O O V O P O V V O O P O P O O O O P V O O", "tags": "010100001111110111111101100110010010111010000111100000100001010011010010121221122121122112221112211121211111221211112211122212121221221222121222111111111111111111111111111111111111111111", "positions_angstrom": [[3.743, 9.258, 7.286], [5.706, 3.023, 10.942], [0.996, 9.025, 6.444], [3.837, 1.397, 10.951], [5.669, 6.847, 7.452], [3.729, 0.395, 7.499], [1.188, 6.043, 6.125], [9.689, 3.949, 5.893], [9.619, 8.712, 11.765], [1.635, 8.227, 12.516], [7.658, 4.105, 12.37], [8.7, 1.446, 9.309], [1.154, 7.442, 10.052], [1.667, 4.295, 10.927], [6.398, 7.084, 8.877], [8.316, 7.293, 13.711], [1.725, 2.608, 14.634], [8.582, 6.73, 15.184], [0.44, 4.514, 9.852], [9.071, 0.29, 10.382], [3.518, 4.468, 15.1], [1.09, 3.365, 12.145], [3.985, 4.706, 6.246], [6.757, 10.408, 14.828], [0.707, 3.442, 13.72], [5.349, 4.508, 5.32], [6.988, 3.467, 7.154], [8.439, 2.742, 10.249], [2.981, 10.44, 12.842], [10.188, 5.199, 8.559], [9.614, 4.097, 7.521], [1.729, 9.908, 10.484], [8.946, 6.193, 8.844], [3.477, 3.138, 6.485], [2.117, 5.69, 11.632], [4.702, 2.614, 8.566], [3.32, 2.917, 14.873], [8.87, 7.336, 12.202], [4.317, 2.72, 10.144], [4.295, 1.884, 7.182], [7.205, 3.618, 10.887], [2.595, 9.152, 6.136], [4.532, 5.652, 7.496], [8.241, 4.316, 5.188], [0.747, 9.041, 8.055], [3.026, 3.714, 10.253], [1.141, 6.97, 11.606], [7.747, 7.005, 11.115], [10.178, 6.373, 12.046], [8.18, 1.117, 6.15], [0.695, 7.567, 5.778], [9.844, 1.242, 8.159], [0.072, 10.287, 5.956], [0.232, 5.026, 5.307], [5.634, 0.481, 12.595], [2.716, 5.594, 5.721], [6.854, 4.629, 6.003], [5.634, 1.477, 6.369], [7.288, 1.22, 8.561], [4.031, 2.301, 13.537], [9.772, 1.103, 6.508], [4.109, 1.056, 12.516], [5.046, 8.304, 6.949], [3.22, 8.6, 8.679], [7.01, 4.845, 9.891], [7.559, 6.321, 9.673], [6.85, 6.189, 6.512], [1.72, 8.764, 9.322], [0.929, 5.877, 7.736], [10.278, 2.436, 5.709], [1.682, 9.814, 12.118], [7.044, 1.832, 7.064], [4.697, 4.919, 23.219], [3.069, 3.036, 24.799], [8.767, 6.194, 22.638], [1.82, 6.528, 26.386], [5.923, 4.783, 26.809], [2.188, 8.645, 19.47], [0.669, 7.834, 20.422], [0.674, 4.779, 26.812], [1.821, 3.03, 26.386], [4.77, 1.414, 23.195], [8.318, 3.03, 24.8], [5.167, 3.406, 20.893], [9.944, 4.52, 23.131], [9.732, 8.278, 25.281], [7.07, 3.031, 26.386], [3.949, 6.255, 20.651], [8.808, 2.884, 21.886], [0.676, 8.279, 26.806], [4.483, 8.282, 25.281], [5.597, 10.032, 24.996], [7.155, 6.759, 21.347], [4.363, 4.737, 19.538], [8.106, 3.482, 20.061], [0.675, 1.281, 26.808], [8.317, 6.534, 24.799], [7.022, 9.44, 22.054], [9.395, 8.131, 23.063], [3.996, 8.816, 18.633], [3.116, 4.784, 26.758], [3.364, 6.499, 22.534], [0.346, 6.527, 24.996], [3.057, 9.917, 21.749], [0.332, 2.942, 21.162], [1.842, 0.989, 20.276], [4.975, 10.111, 22.358], [4.487, 8.213, 23.117], [0.348, 3.031, 24.995], [3.067, 10.03, 24.798], [5.273, 0.422, 20.54], [9.733, 4.779, 25.282], [3.734, 7.449, 17.358], [1.826, 1.329, 22.748], [6.296, 1.94, 19.951], [7.498, 4.464, 22.52], [8.367, 1.284, 26.757], [1.819, 10.029, 26.383], [9.027, 10.056, 22.375], [9.598, 1.371, 23.166], [8.905, 8.99, 20.416], [9.733, 1.281, 25.282], [5.925, 1.281, 26.811], [7.069, 6.532, 26.384], [5.771, 3.306, 22.796], [3.117, 8.281, 26.756], [1.25, 3.284, 23.02], [3.117, 1.282, 26.751], [1.602, 7.246, 21.935], [8.364, 4.782, 26.754], [4.483, 4.782, 25.282], [2.255, 4.771, 22.638], [8.368, 8.281, 26.758], [8.317, 10.032, 24.8], [7.965, 5.411, 19.56], [5.596, 3.031, 24.997], [3.068, 6.531, 24.799], [5.926, 8.284, 26.808], [7.534, 1.157, 18.552], [0.344, 10.03, 24.996], [8.643, 9.401, 17.759], [4.485, 1.281, 25.28], [7.071, 10.031, 26.387], [5.596, 6.533, 24.994], [9.699, 2.993, 14.049], [1.825, 0.276, 21.65], [6.168, 5.13, 18.948], [3.871, 5.882, 16.371], [0.882, 6.381, 18.816], [5.414, 5.969, 16.06], [7.798, 7.557, 16.33], [7.56, 9.447, 12.548], [1.39, 2.649, 19.646], [8.114, 1.103, 12.916], [7.584, 7.481, 18.858], [10.215, 6.935, 15.445], [7.466, 8.424, 17.592], [8.232, 5.164, 15.14], [5.504, 8.446, 20.138], [2.269, 2.144, 18.042], [2.221, 6.736, 15.426], [7.035, 1.922, 21.968], [6.088, 8.986, 17.581], [3.781, 0.156, 17.813], [9.192, 5.46, 17.94], [8.9, 0.903, 20.769], [6.99, 2.836, 14.73], [7.095, 8.302, 20.643], [2.602, 3.566, 20.157], [0.947, 5.99, 15.388], [0.344, 0.177, 12.614], [8.079, 3.743, 14.068], [8.917, 0.3, 19.05], [3.846, 1.998, 16.144], [10.224, 1.066, 18.531], [0.195, 5.243, 18.114], [0.78, 5.042, 16.647], [3.677, 1.665, 17.651], [0.371, 3.857, 18.709], [3.545, 4.86, 17.724], [0.578, 9.842, 21.658], [9.566, 6.2, 20.811], [6.923, 0.103, 13.396], [9.175, 10.381, 12.036], [4.76, 2.389, 18.482], [0.778, 5.048, 14.19]]}, "structure_after_r2SCAN": {"cell_angstrom": [10.5, 10.5, 32.0], "elements": "Si O Si O Si O Si Si O O O Si O Si O O O Si O O O O Si O Si O O O O Si O O O O O O Si Si Si Si Si O O O O O Si O O O O O O O O O Si O O O Si Si O O O Si O Si O O Si Si O O Hf Hf O O Hf O Hf O O O O Hf Hf O Hf O Hf O O Hf O O O O O Hf O Hf O O O O Hf O O O O Hf O O Hf O O Hf Hf O O Hf O Hf Hf O Hf O O O Hf O O O Hf O O O O O O Hf Hf O O P O V O O O O V O O O P O O O O O O O O O O V O P O V V O O P O P O O O O P V O O", "tags": "010100001111110111111101100110010010111010000111100000100001010011010010121221122121122112221112211121211111221211112211122212121221221222121222111111111111111111111111111111111111111111", "positions_angstrom": [[3.743, 9.258, 7.286], [5.728, 2.924, 10.93], [0.996, 9.025, 6.444], [3.837, 1.281, 10.837], [5.669, 6.847, 7.452], [3.729, 0.395, 7.499], [1.188, 6.043, 6.125], [9.689, 3.949, 5.893], [9.567, 8.573, 11.674], [1.566, 8.126, 12.497], [7.681, 3.982, 12.359], [8.701, 1.385, 9.312], [1.196, 7.367, 10.014], [1.684, 4.211, 10.884], [6.398, 7.084, 8.877], [8.422, 7.065, 13.709], [1.836, 2.306, 14.477], [8.748, 6.399, 15.126], [0.456, 4.47, 9.817], [9.009, 0.157, 10.328], [3.61, 4.155, 14.981], [1.15, 3.178, 12.024], [3.985, 4.706, 6.246], [6.538, 10.257, 14.712], [0.799, 3.167, 13.61], [5.349, 4.508, 5.32], [6.988, 3.467, 7.154], [8.476, 2.661, 10.275], [2.909, 10.343, 12.779], [10.188, 5.199, 8.559], [9.614, 4.097, 7.521], [1.657, 9.848, 10.477], [8.946, 6.193, 8.844], [3.477, 3.138, 6.485], [2.114, 5.597, 11.616], [4.702, 2.614, 8.566], [3.434, 2.609, 14.759], [8.851, 7.191, 12.175], [4.332, 2.657, 10.139], [4.295, 1.884, 7.182], [7.219, 3.539, 10.868], [2.595, 9.152, 6.136], [4.532, 5.652, 7.496], [8.241, 4.316, 5.188], [0.747, 9.041, 8.055], [3.062, 3.666, 10.233], [1.132, 6.869, 11.56], [7.687, 6.857, 11.135], [10.17, 6.255, 11.946], [8.18, 1.117, 6.15], [0.695, 7.567, 5.778], [9.844, 1.242, 8.159], [0.072, 10.287, 5.956], [0.232, 5.026, 5.307], [5.557, 0.105, 12.37], [2.716, 5.594, 5.721], [6.854, 4.629, 6.003], [5.634, 1.477, 6.369], [7.288, 1.22, 8.561], [4.176, 2.078, 13.403], [9.772, 1.103, 6.508], [4.104, 0.852, 12.378], [5.046, 8.304, 6.949], [3.22, 8.6, 8.679], [7.034, 4.75, 9.837], [7.537, 6.253, 9.658], [6.85, 6.189, 6.512], [1.714, 8.72, 9.312], [0.929, 5.877, 7.736], [10.278, 2.436, 5.709], [1.599, 9.71, 12.101], [7.044, 1.832, 7.064], [4.941, 4.315, 23.076], [3.326, 2.43, 24.65], [9.028, 5.602, 22.502], [2.078, 5.922, 26.236], [6.181, 4.176, 26.66], [2.459, 8.108, 19.332], [0.949, 7.276, 20.287], [0.931, 4.173, 26.662], [2.078, 2.424, 26.236], [5.027, 0.798, 23.034], [8.576, 2.424, 24.65], [5.388, 2.826, 20.746], [10.198, 3.91, 22.977], [9.99, 7.672, 25.132], [7.328, 2.425, 26.236], [4.238, 5.634, 20.535], [9.045, 2.31, 21.766], [0.933, 7.673, 26.656], [4.74, 7.676, 25.132], [5.855, 9.426, 24.846], [7.405, 6.18, 21.233], [4.61, 4.16, 19.371], [8.369, 2.944, 19.942], [0.933, 0.675, 26.659], [8.575, 5.927, 24.649], [7.262, 8.869, 21.964], [9.665, 7.544, 22.92], [4.252, 8.436, 18.525], [3.374, 4.178, 26.608], [3.631, 5.896, 22.399], [0.604, 5.921, 24.846], [3.312, 9.335, 21.561], [0.573, 2.354, 21.003], [2.137, 0.445, 20.096], [5.217, 9.502, 22.192], [4.747, 7.618, 22.966], [0.606, 2.425, 24.846], [3.324, 9.424, 24.648], [5.518, -0.153, 20.335], [9.99, 4.172, 25.133], [4.029, 7.088, 17.216], [2.078, 0.74, 22.567], [6.513, 1.393, 19.777], [7.738, 3.881, 22.398], [8.625, 0.678, 26.608], [2.077, 9.423, 26.233], [9.29, 9.461, 22.25], [9.852, 0.779, 23.019], [9.102, 8.429, 20.302], [9.991, 0.675, 25.132], [6.182, 0.674, 26.661], [7.326, 5.925, 26.235], [6.003, 2.705, 22.644], [3.375, 7.675, 26.606], [1.509, 2.683, 22.887], [3.374, 0.676, 26.601], [1.884, 6.671, 21.778], [8.622, 4.176, 26.604], [4.74, 4.176, 25.133], [2.491, 4.174, 22.493], [8.626, 7.675, 26.608], [8.574, 9.426, 24.65], [8.191, 4.851, 19.439], [5.854, 2.425, 24.847], [3.325, 5.925, 24.649], [6.183, 7.677, 26.659], [7.811, 0.647, 18.41], [0.602, 9.424, 24.846], [8.919, 8.873, 17.684], [4.742, 0.675, 25.13], [7.328, 9.425, 26.237], [5.854, 5.927, 24.845], [9.787, 2.671, 13.882], [2.088, -0.292, 21.449], [6.422, 4.529, 18.777], [4.085, 5.53, 16.252], [1.123, 5.863, 18.676], [5.617, 5.543, 15.87], [7.911, 7.148, 16.264], [7.562, 9.202, 12.565], [1.588, 2.113, 19.496], [7.955, 0.893, 12.785], [7.757, 6.955, 18.757], [10.37, 6.596, 15.418], [7.685, 7.972, 17.565], [8.433, 4.832, 15.044], [5.709, 7.885, 20.079], [2.449, 1.667, 17.86], [2.366, 6.404, 15.346], [7.269, 1.351, 21.778], [6.352, 8.634, 17.594], [3.971, -0.295, 17.569], [9.407, 4.987, 17.812], [9.159, 0.34, 20.652], [7.102, 2.566, 14.68], [7.32, 7.74, 20.554], [2.806, 3.047, 19.978], [1.1, 5.648, 15.312], [0.247, 0.045, 12.597], [8.185, 3.452, 13.984], [9.183, -0.205, 18.95], [3.995, 1.63, 15.962], [10.5, 0.558, 18.44], [0.405, 4.743, 17.983], [0.972, 4.61, 16.496], [3.854, 1.216, 17.458], [0.576, 3.352, 18.548], [3.778, 4.477, 17.579], [0.835, 9.273, 21.458], [9.812, 5.627, 20.672], [6.8, -0.143, 13.29], [9.11, 10.229, 11.987], [4.95, 1.907, 18.301], [0.863, 4.766, 14.071]]}, "run_times": ["melt and quench of 2 cells with the learned potential PET-MAD, 64 runs (186 atoms): 2,482 to 6,458 s each on 4 vCPUs (AMD EPYC, Intel Xeon).", "r²SCAN relaxation, 127 runs (186 atoms): 178 to 1,046 s each on 16 vCPUs (AMD EPYC, Intel Xeon).", "HSE06 single point, 4 runs (186 atoms): 775 to 1,343 s each on 16 vCPUs (AMD EPYC, Intel Xeon)."]}